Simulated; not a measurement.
{"formula": "NiFe2I8", "space_group": "C2/m", "property": "relaxed structure and formation energy", "method": {"name": "r²SCAN+U+rVV10 (U = 2.4 eV on Ni and 2.5 eV on Fe)", "program": "dft", "known_error": "On oxides and halides with a U in our tests, it missed measured formation enthalpies by 0.03 eV per atom and volumes by 2% on average. Its competing phases and elements may have used any of our builds. Put on one zero, their energies agreed within 0.13 meV per atom in nine of ten, but about one magnetic run in fifty ended in another state."}, "notes": ["The values with spin–orbit coupling rest on a further run, with no atom moved and the spins started along c. All the others leave it out.", "The hull is built from a list of measured and predicted phases of these elements, in the same method. Most of those were relaxed by a learned potential and then loosely by DFT, which in a few left the potential's cell as it was.", "The energies of the metals with a U, and of O₂, F₂ and Cl₂, each have a shift that is fitted to measured formation enthalpies.", "A label such as I1 counts that element's sites, in the structure's order.", "The formation energy is relative to Ni's fitted energy, Fe's fitted energy and solid I₂.", "Our list of phases has no other structure of this formula, so none was compared.", "Its gap is called direct or indirect in the zone of the magnetic cell, which is twice as large as the crystal's primitive cell and folds its bands.", "In our tests on five chlorides and bromides, the gap in r²SCAN with a U was up to 1.5 eV too narrow.", "With spin–orbit coupling a gap in r²SCAN+U+rVV10 is usually too narrow, so it needn't be nearer the real one than the gap without.", "r²SCAN+U+rVV10 can choose the wrong magnetic order, or give one to a crystal that really has none."], "caution": "Some of these results are doubtful; see the notes after them.", "structure": {"cell": {"a": 14.177, "b": 8.479, "c": 6.741, "beta": 91.99}, "sites": [["Ni", "2a", 0, 0, 0], ["Fe", "4i", 0.1714, 0, 0.6173], ["I", "4i", 0.1674, 0, 0.2362], ["I", "4i", 0.3421, 0, 0.725], ["I", "8j", 0.08, 0.2321, 0.7684]], "relaxed_in": "r²SCAN+U+rVV10 (U = 2.4 eV on Ni and 2.5 eV on Fe)", "before_relaxation": {"source": "a calculated one from the Open Quantum Materials Database", "space_group": "C2/m", "cell": {"a": 13.537, "b": 10.377, "c": 6.779, "beta": 93.06}, "sites": [["Ni", "2a", 0, 0, 0], ["Fe", "4i", 0.1803, 0, 0.6242], ["I", "4i", 0.1636, 0, 0.2465], ["I", "4i", 0.3622, 0, 0.7014], ["I", "8j", 0.0884, 0.1876, 0.7822]]}}, "values": {"formation_energy_eV_per_atom": -0.22, "energy_above_hull_meV_per_atom": 92, "band_gap_eV": 1.27, "gap_is_direct": false, "least_direct_gap_eV": 1.35, "density_g_per_cm3": 4.86, "volume_Å3_per_atom": 36.81, "magnetic_order": "antiferromagnetic", "kind_of_order_is_decided_in_this_method": true, "net_moment_μB_per_formula_unit": 0.0, "formation_energy_with_spin_orbit_eV_per_atom": -0.211, "band_gap_with_spin_orbit_eV": 1.13, "dimensions_of_bonding": 1, "is_polar": false, "nearest_neighbours_Å": {"Fe–I": 2.5, "Ni–I": 2.78}, "neighbours": {"Ni": "6 I (4 at 2.78 and 2 at 2.81 Å) [NiI₆ octahedron]", "Fe": "4 I (1 at 2.50, 1 at 2.57 and 2 at 2.58 Å) [FeI₄ tetrahedron, angles 99 to 114°]", "I1": "1 Fe at 2.57 Å and 1 Ni at 2.81 Å (Fe–I–Ni 124°)", "I2": "1 Fe at 2.50 Å", "I3": "1 Fe at 2.58 Å and 1 Ni at 2.78 Å (Fe–I–Ni 84°)"}, "shortest_distances_of_other_pairs_Å": {"Ni–Fe": 3.61}, "lowest_mixture_of_other_formulas": [{"formula": "FeI2", "space_group": "C2/m", "share_of_atoms": 0.545, "formation_energy_eV_per_atom": -0.431, "structure_is_from": "the Materials Project"}, {"formula": "NiI2", "space_group": "R-3m", "share_of_atoms": 0.273, "formation_energy_eV_per_atom": -0.283, "structure_is_from": "the Materials Project"}, {"formula": "I2", "share_of_atoms": 0.182}], "energy_above_that_mixture_meV_per_atom": 92}, "notes_on_the_results": {"notes": ["DFT reaches this structure both by itself and after a learned potential has taken the relaxation's first steps. No distortion of lower symmetry was looked for, except any that an order of spins or orbitals brings, so the crystal may be unstable against one.", "The crystal's relaxation moved far from the starting structure.", "Through its 6 I, Ni shares edges with 2 Fe, and corners with 2 Fe. Through its 4 I, Fe shares an edge with 1 Ni, and a corner with 1 Ni.", "The strongest bonds, judged by their lengths, form chains, and the shortest contact between those is I–I at 4.07 Å.", "Occupations of the d shells' natural orbitals, out of 1 for each spin, with U = 2.5 eV on Fe and 2.4 eV on Ni: Ni, majority 1.00 × 4, 0.99 and minority 1.00 × 3, 0.25, 0.24; Fe, majority 1.00 × 5 and minority 0.35, 0.34, 0.26, 0.14, 0.09.", "Its band edges weren't searched for again with spin–orbit coupling, so its gap with that may be too wide."]}, "run_times": {"relaxation_and_ground_state": ["The learned potential PET-OMat, first guess at the structure, which DFT may not use (11 atoms): 9 s on 4 vCPUs (Intel Xeon).", "r²SCAN+U+rVV10 single point, 10 runs (11 atoms): from 21 s (24 k-points, light settings) to 58 s (30 k-points, spin-polarised, light settings) on 4 vCPUs (Intel Xeon), summing to 6.1 min.", "r²SCAN+U+rVV10 single point, 18 runs (spin-polarised, light settings): from 8 s (22 atoms, 12 k-points) to 50 s (22 atoms, 32 k-points) on 16 vCPUs (Intel Xeon), summing to 5.9 min.", "r²SCAN+U+rVV10 relaxation, 7 runs (spin-polarised): from 11 s (11 atoms, 24 k-points, 2 steps) to 51 s (22 atoms, 48 k-points, 2 steps) on 16 vCPUs (Intel Xeon), summing to 3.6 min.", "r²SCAN+U+rVV10 single point with band energies, 5 runs (22 atoms, spin-polarised): from 28 s (8 k-points, bands at 11 k-points) to 3.0 min (48 k-points, bands at 63 k-points) on 16 vCPUs (Intel Xeon), summing to 7.7 min.", "r²SCAN+U+rVV10+SOC single point with band energies (22 atoms, 8 k-points, bands at 11 k-points): 2.0 min on 16 vCPUs (Intel Xeon).", "Together these used 5.5 vCPU-hours."]}}